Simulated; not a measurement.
{"formula": "KTaO3", "space_group": "Pm-3m", "property": "the optical frequencies, with the atoms that move in each", "method": {"name": "lattice dynamics at Γ, starting from the crystal as relaxed in optB88-vdW", "program": "VASP 6.6.1", "run_in": "optB88-vdW", "as_run": ["VASP calculated the vibrations at Γ from displacements in optB88-vdW, for the relaxed crystal."], "in_general": "The harmonic frequencies at the zone centre of the primitive cell are calculated in the ground state's own method and magnetic order, for a metal or an insulator. They leave out the longitudinal shift, anharmonicity and the rest of the zone, so they can't show that a crystal is stable. Against 15 or more crystals' measurements, r²SCAN's and HSE06's highest frequency was typically 2 or 3% off, more if soft. Our DFT code gives the force constants, or VASP the forces on displaced atoms, from which our own scripts take them. The scripts impose the crystal's symmetry and the acoustic sum rule, and find the modes."}, "notes": ["VASP calculated the vibrations at Γ from displacements in optB88-vdW, for the relaxed crystal."], "structure": {"cell": {"a": 4.012}, "sites": [["K", "1a", 0, 0, 0], ["Ta", "1b", 0.5, 0.5, 0.5], ["O", "3c", 0, 0.5, 0.5]], "relaxed_in": "optB88-vdW", "starting_structure": "a measured one from the Crystallography Open Database"}, "values": {"lowest_optical_vibration_at_Γ_in_cm⁻¹": 63, "highest_vibration_at_Γ_without_the_longitudinal_shift_in_cm⁻¹": 526}, "notes_on_the_results": {"notes": ["Optical vibrations at Γ in cm⁻¹, each with the element that has the largest share of its kinetic energy: 63 (×3, 69% O), 186 (×3, 81% K), 262 (×3, 100% O), 526 (×3, 100% O). In a polar crystal these are the transverse frequencies.", "Each element's frequency in cm⁻¹, if one of its atoms moved in every primitive cell, all in step, with the other atoms held, as a root mean square over sites and directions: K 168, Ta 54 and O 343. The root mean square of all the frequencies at Γ, with the three acoustic ones as zero, is 277 cm⁻¹."]}, "run_times": {"this_calculation": ["VASP, optB88-vdW forces in one displaced cell for Γ phonons, 4 runs (5 atoms, 256 k-points): 40 to 71 s each on 16 vCPUs, summing to 3.6 min."]}}